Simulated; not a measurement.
{"reaction": "Ir(C5Me5)(cod) → Ir(C5Me5) + cod", "what": "Loss of cod from (1,5-cyclooctadiene)(pentamethylcyclopentadienyl)iridium as a neutral molecule, in the gas", "ligands": {"C5Me5": "pentamethylcyclopentadienyl", "cod": "1,5-cyclooctadiene"}, "about": "Each species is calculated as one uncharged molecule in vacuum, in its lowest form found, whatever its form in a real solid, liquid or vapour. Molecules are chosen to fill series, and some have never been made.", "series": ["Loss of cod from Ir(cod)Z as a neutral molecule, in the gas"], "method": {"program": "The DFT code, in Gaussian basis sets, with all electrons and scalar relativity (X2C).", "structures": "Shapes, conformers and spins were searched with the learned potential OrbMol-v2. The lowest few of each spin were then relaxed in PBE0-D3(BJ), which also gave the harmonic vibrations. That used x2c-TZVPPall on C and H, and the energies' basis on other atoms.", "energies": "Single points on those structures, each with a search for lower electronic states, in x2c-TZVPPall (quadruple zeta from K on) with added diffuse functions, and with no counterpoise correction. Open shells are unrestricted, and so is a singlet where that lowers it. Each species has the spin that is lowest in ωB97M-V, which is the main method. ωB97M(2) is a double hybrid. Its second-order term can fail badly for a partly filled d shell, above all in the first row.", "thermal_terms": "An ideal gas at 1 bar, of rigid rotors with PBE0-D3(BJ)'s unscaled harmonic vibrations. The entropy of modes under about 100 cm⁻¹ is damped by Grimme's formula. Only one conformer counts, so entropies and free energies of floppy molecules are rough. All the methods share these terms, and the spin–orbit shift.", "charges_and_bond_orders": "Intrinsic charges and spin populations come from the DFT code's own form of intrinsic atomic orbitals, and bond orders are Wiberg–Mayer indices in similar orbitals.", "spin_orbit_coupling": "Its shift is that of self-consistent two-component PBE0, in a triple-zeta basis with spin–orbit core potentials on heavy atoms. A light degenerate radical has its first-order lowering instead, and a free F, Cl or Br atom has its hydride's shift plus that lowering (an atom's from the DFT code's built-in PBE atom)."}, "check_against_measurements": "This reaction counts as unchecked, as the check had too few cases like it. On 25 measured binding enthalpies of neutral ligands (mostly CO on transition metals, and amines and ethers on group 13), ωB97M-V is off by a mean of 13 kJ/mol (12%), and misses the marks that were set beforehand.", "check_of_the_search": "Of 139 random reactions that were searched again, with 2.5 times the effort and other random starts, 0 of 263 species and 2 of 32 saddles came out over 4 kJ/mol lower. The largest fall in a barrier was 41 kJ/mol (13%). The reaction enthalpies moved by a mean of 0.1 kJ/mol (0.04%). That leaves out 1 whose repeat hadn't ended.", "products_less_reactants": {"enthalpy_at_298_K_kJ_per_mol": {"ωB97M-V": 492.4, "PBE0-D3(BJ)": 498.2, "r²SCAN-D4": 481.3, "ωB97M(2)": 529.5}, "agreement": "The 4 values agree on its sign. They span 48 kJ/mol, or 10% of ωB97M-V's.", "its_parts_kJ_per_mol": {"ωB97M-V electronic energy": 514.9, "spin–orbit shift": -15.0, "PBE0-D3(BJ) zero-point energy": -12.3, "heating to 298 K": 4.7}, "PBE0-D3(BJ)_entropy_at_298_K_J_per_mol_K": 227, "ωB97M-V_Gibbs_energy_at_1_bar_kJ_per_mol": {"298 K": 425, "500 K": 378, "700 K": 333}, "D3(BJ)_dispersion's_part_of_PBE0's_value_kJ_per_mol": 41.5}, "the_broken_bond_in_PBE0-D3(BJ)": {"ligand": "cod", "binds": "by 4 of its 4 possible donor atoms", "distances_Å": {"Ir–C": [2.091, 2.1, 2.1, 2.106]}, "sum_of_those_bonds'_orders": 2.23, "ligand's_intrinsic_charge_e": -0.53, "ligand's_Bader_charge_e": -0.39, "electronic_energy_to_part_the_unrelaxed_fragments_kJ_per_mol": 712, "their_relaxation_afterwards_kJ_per_mol": {"the rest": -12, "the ligand": -178}}, "ceilings_on_the_rate": {"method": "A rough ceiling, as no path was searched: the equilibrium constant, times the rate at which the two products would rejoin if every collision of hard spheres 5 Å across did so, and at most kT/h. A barrier to rejoining, a change of spin or the need to line up makes the real rate lower, perhaps by powers of ten. It's the forward rate alone, in the high-pressure limit, so a small molecule at a reactor's pressure can be far slower, and a surface far faster. The rates aren't checked against measurements, and an error of 10 kJ/mol changes one 8-fold at 300 °C. The methods share their entropies, whose error can be tenfold too, and isn't in the spread.", "200 °C": {"log10_of_the_rate_per_s": {"ωB97M-V": -32.8, "PBE0-D3(BJ)": -33.5, "r²SCAN-D4": -31.6, "ωB97M(2)": -36.9}, "spread_across_methods_in_powers_of_ten": 5.3, "in_ωB97M-V": {"set_by": "the products' parting", "ΔH_kJ_per_mol": 492, "log10_of_the_prefactor_of_exp(−ΔH/RT)_per_s": 21.4}}, "300 °C": {"log10_of_the_rate_per_s": {"ωB97M-V": -23.4, "PBE0-D3(BJ)": -23.9, "r²SCAN-D4": -22.4, "ωB97M(2)": -26.8}, "spread_across_methods_in_powers_of_ten": 4.4, "in_ωB97M-V": {"set_by": "the products' parting", "ΔH_kJ_per_mol": 491, "log10_of_the_prefactor_of_exp(−ΔH/RT)_per_s": 21.3}}, "400 °C": {"log10_of_the_rate_per_s": {"ωB97M-V": -16.8, "PBE0-D3(BJ)": -17.2, "r²SCAN-D4": -15.9, "ωB97M(2)": -19.7}, "spread_across_methods_in_powers_of_ten": 3.7, "in_ωB97M-V": {"set_by": "the products' parting", "ΔH_kJ_per_mol": 489, "log10_of_the_prefactor_of_exp(−ΔH/RT)_per_s": 21.2}}}, "species": [{"species": "Ir(C5Me5)(cod)", "name": "(1,5-cyclooctadiene)(pentamethylcyclopentadienyl)iridium", "formula": "C18H27Ir", "spin": "singlet", "spins_tried": ["singlet", "triplet"], "starts_relaxed": {"by the learned potential": 54, "by DFT, until clearly higher": 2}, "in_PBE0-D3(BJ)": {"bonds_to_the_centre": [{"ligand": "C5Me5", "count": 1, "binds": "by 5 of its 5 possible donor atoms", "distances_Å": {"Ir–C": [2.184, 2.222, 2.232, 2.253, 2.261]}, "sum_of_those_bonds'_orders": 1.21, "ligand's_intrinsic_charge_e": -0.3}, {"ligand": "cod", "count": 1, "binds": "by 4 of its 4 possible donor atoms", "distances_Å": {"Ir–C": [2.091, 2.1, 2.1, 2.106]}, "sum_of_those_bonds'_orders": 2.23, "ligand's_intrinsic_charge_e": -0.53}], "angles_degrees": {"C5Me5–Ir–cod": [179]}, "centre's_charge_e": {"intrinsic": 0.83, "Bader": 0.56}, "dipole_moment_D": 2.15, "highest_filled_level_eV": -5.2, "orbital_gap_eV": 4.89, "zero_point_energy_kJ_per_mol": 1065.6, "entropy_at_298_K_J_per_mol_K": 607, "strongest_harmonic_infrared_bands_[cm⁻¹,km/mol]": [[3004, 154], [3036, 112], [3043, 110], [3058, 121], [3125, 106]], "atoms_Å": "Ir 0.000 0.000 0.000; C -2.719 -0.710 -1.790; C -1.410 -0.005 -1.731; C -0.152 -0.528 -2.153; C 0.093 -1.861 -2.770; C 0.829 0.509 -1.955; C 2.264 0.437 -2.348; C 0.155 1.689 -1.482; C 0.783 3.021 -1.265; C -1.219 1.364 -1.329; C -2.298 2.291 -0.893; H -3.238 -0.499 -2.730; H -2.591 -1.790 -1.717; H -3.377 -0.401 -0.977; H -0.627 -2.599 -2.418; H 0.016 -1.812 -3.862; H 1.088 -2.233 -2.527; H 2.409 0.799 -3.370; H 2.637 -0.586 -2.305; H 2.888 1.044 -1.692; H 1.806 2.922 -0.902; H 0.229 3.607 -0.531; H 0.818 3.597 -2.195; H -2.756 2.787 -1.755; H -3.090 1.762 -0.363; H -1.914 3.065 -0.228; C -0.303 0.815 2.914; C 1.181 0.474 2.808; C 1.582 0.229 1.361; C 1.605 -1.087 0.785; C 1.195 -2.336 1.530; C -0.178 -2.176 2.178; C -1.030 -1.175 1.412; C -1.095 0.210 1.779; H -0.716 0.516 3.888; H -0.424 1.900 2.853; H 1.780 1.290 3.218; H 1.425 -0.404 3.412; H 2.329 0.923 0.982; H 2.375 -1.266 0.037; H 1.956 -2.625 2.268; H 1.152 -3.150 0.801; H -0.085 -1.859 3.219; H -0.691 -3.140 2.208; H -1.935 -1.595 0.981; H -2.048 0.707 1.603"}}, {"species": "Ir(C5Me5)", "name": "(pentamethylcyclopentadienyl)iridium", "formula": "C10H15Ir", "spin": "triplet", "⟨S²⟩_in_ωB97M-V": 2.025, "spins_tried": ["singlet", "triplet", "quintet"], "electronic_energies_of_other_low_spins_over_this_one_kJ_per_mol": {"singlet": {"ωB97M-V": 20.0, "PBE0-D3(BJ)": 11.5, "r²SCAN-D4": 11.3, "ωB97M(2)": 6.6}}, "starts_relaxed": {"by the learned potential": 78, "by DFT, until clearly higher": 4}, "in_PBE0-D3(BJ)": {"bonds_to_the_centre": [{"ligand": "C5Me5", "count": 1, "binds": "by 5 of its 5 possible donor atoms", "distances_Å": {"Ir–C": [2.081, 2.099, 2.252, 2.261, 2.277]}, "sum_of_those_bonds'_orders": 2.11, "ligand's_intrinsic_charge_e": -0.15}], "centre's_charge_e": {"intrinsic": 0.15, "Bader": 0.0}, "centre's_intrinsic_spin_population": 1.54, "dipole_moment_D": 2.74, "highest_filled_level_eV": -4.36, "orbital_gap_eV": 2.33, "zero_point_energy_kJ_per_mol": 578.6, "entropy_at_298_K_J_per_mol_K": 485, "strongest_harmonic_infrared_bands_[cm⁻¹,km/mol]": [[349, 34], [445, 56], [1045, 36], [3031, 167], [3139, 37]], "atoms_Å": "Ir 0.000 0.000 0.000; C 0.414 -1.335 3.068; C 0.741 -0.220 2.142; C -0.004 0.997 2.030; C -1.173 1.392 2.860; C 0.587 1.762 0.979; C 0.225 3.147 0.580; C 1.750 1.015 0.485; C 2.752 1.533 -0.483; C 1.859 -0.189 1.257; C 2.942 -1.203 1.160; H 0.885 -1.182 4.044; H 0.765 -2.291 2.680; H -0.661 -1.413 3.232; H -1.772 0.527 3.145; H -0.852 1.887 3.784; H -1.824 2.082 2.324; H 0.789 3.876 1.171; H 0.448 3.324 -0.472; H -0.837 3.338 0.731; H 3.264 0.720 -0.996; H 3.506 2.138 0.034; H 2.280 2.160 -1.239; H 2.573 -2.205 1.384; H 3.373 -1.228 0.160; H 3.752 -0.986 1.866"}}, {"species": "cod", "name": "1,5-cyclooctadiene", "formula": "C8H12", "smiles": "C1=C\\CC/C=C\\CC/1", "spin": "singlet"}], "run_times": ["search over shapes, conformers and spins, with the learned potential OrbMol-v2, 3 runs (20 to 46 atoms): 30 to 715 s each on 4 vCPUs (AMD EPYC).", "PBE0-D3(BJ) relaxations and vibrations, in the DFT code (46 atoms): 801 s on 32 vCPUs (AMD EPYC).", "single points in four functionals, with PBE0's charges and bond orders, in the DFT code (46 atoms): 454 s on 32 vCPUs (AMD EPYC).", "PBE0-D3(BJ) relaxations and vibrations, in the DFT code (26 atoms): 1,119 s on 16 vCPUs (AMD EPYC).", "single points in four functionals, with PBE0's charges and bond orders, in the DFT code, 2 runs (26 atoms): 478 to 829 s each on 16 vCPUs (AMD EPYC).", "PBE0-D3(BJ) relaxations and vibrations, in the DFT code (20 atoms): 44 s on 8 vCPUs (AMD EPYC).", "single points in four functionals, with PBE0's charges and bond orders, in the DFT code (20 atoms): 51 s on 8 vCPUs (AMD EPYC).", "PBE0 single points without and with spin–orbit coupling, in the DFT code (46 atoms): 65 s on 16 vCPUs (AMD EPYC).", "PBE0 single points without and with spin–orbit coupling, in the DFT code, 2 runs (20 to 26 atoms): 7 to 242 s each on 8 vCPUs (AMD EPYC).", "PBE0-D3(BJ) single points of the two unrelaxed fragments, in the DFT code (26 atoms): 53 s on 16 vCPUs (AMD EPYC)."]}